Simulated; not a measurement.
{"material": "amorphous SiO₂/largely crystalline HfO₂ with an oxide layer of 75% Ce and 25% Ac", "family": "dipole layers between amorphous silica and largely crystalline hafnia", "design": {"dopant": "Ac", "codopant": "Ce", "share": 75}, "added_cations_1e14_per_cm2": {"Ac": 1.81, "Ce": 5.44}, "method": "Learned potentials made this structure. NEP89 quenched the two films, and PET-MAD relaxed them, and then, with every mass set to 25 u, melted the middle of the stack at 5000 K, held it at 3200 K for 4.5 ps, cooled it to 1400 K in 9 ps and then to 100 K, and relaxed it. r²SCAN at 500 eV (PAW, Γ point, dipole correction) then relaxed it for up to 12 steps, towards 0.12 eV/Å. Atoms tagged 0 stayed where the potentials put them, and those tagged 2 moved as one body. The undoped stacks' and crystalline oxides' values were calculated beforehand in the DFT code, with the same PAW files. A threshold shift is the vacuum step of a blank, which is the same stack with a layer of HfO₂, less this stack's.", "check_against_measurements": "This method missed its check: for six elements, differences between mean shifts were 0.32 V off, where 0.25 was allowed and predicting no change gives 0.44. That supports a large change's direction, and not its size. The other quantities are unchecked. No measured shift was compared for Ac. No measured shift was compared for Ce.", "limits": "There is no silicon channel, gate metal or fixed charge, and the layer was put at the interface by hand. The potentials have no explicit long-range electrostatics. PET-MAD's energies favour large dipoles more than r²SCAN's do, so it probably exaggerates differences between layers. The slab's free faces can set its gap. The melt's height is fixed by an assumed volume for each oxide, which the added thickness mostly repeats.", "note": "This is one small glass. Its step scatters from glass to glass by 0.6 to 1.2 V, depending on the layer, so only the mean of many is a prediction. A state's shares are as the DFT code divides it among the atoms, and another division would give other shares.", "zero_of_the_shifts": "The blank only adds HfO₂ to HfO₂, which should shift nothing, yet its vacuum step lies 0.26 ± 0.05 V from that of the stack with no layer, for an unknown cause. So the zero of these shifts is unsure by about that much, and those from the blank were mostly more negative than the measured ones.", "threshold_shift_of_all_cells_V": {"mean": -0.595, "standard_error": 0.069, "cells": 121, "mean_from_the_stack_with_no_layer": -0.328}, "r2SCAN": {"vacuum_step_hafnia_less_silica_eV": -1.205, "slab_gap_eV": 1.332, "highest_filled_state_shares": {"O": 0.93, "Si": 0.04, "Hf": 0.0, "Ce": 0.01, "Ac": 0.02}, "lowest_empty_state_shares": {"O": 0.03, "Si": 0.0, "Hf": 0.0, "Ce": 0.96, "Ac": 0.0}, "threshold_shift_V": -0.177, "largest_force_left_eV_per_angstrom": 0.21, "dopants": {"Ac": {"effective_coordination_number": 5.02, "oxygen_bond_angstrom": 2.472, "share_of_its_oxygens_on_Si": 0.82, "share_of_its_oxygens_on_Hf": 0.18}, "Ce": {"effective_coordination_number": 5.39, "oxygen_bond_angstrom": 2.264, "share_of_its_oxygens_on_Si": 0.45, "share_of_its_oxygens_on_Hf": 0.52}}, "Si_O_Si_bridges": 40, "oxygens_on_one_Si": 16, "O_O_bonds": 0}, "structure_from_the_learned_potentials": {"cell_angstrom": [10.5, 10.5, 30.0], "elements": "O O O O O O O O Si O Si O O O Si O Si O O Si O Si O O Si Si Si O O O Si O O O Si O Si O O O Si O O O O O O O O Si Si Si Si O Si O O O O Si O O Si O Si O Si O O O Si Si Hf O O Hf Hf O O O O Hf O O O O O Hf O Hf O O O O Hf O O Hf O Hf O Hf O O O O O O Hf O O O O Hf Hf Hf O Hf O O Hf O O O Hf O Hf O O O Hf Hf O O Hf O Hf O O O Hf O Hf O Ce O O O Ce O O Ce O O Ce O O O Ac Ce O Ce O Ac O O O", "tags": "00101010110110110010100000011110010101010110100010100010111100111010101121212222121221211112112121121212221122221211212211212212212211211112121111111111111111111111111", "positions_angstrom": [[5.346, 7.885, 5.766], [6.791, 5.822, 6.167], [6.229, 0.513, 10.42], [0.037, 2.566, 6.982], [9.025, 7.519, 17.04], [3.437, 4.273, 8.401], [3.347, 7.296, 15.038], [1.665, 0.792, 6.014], [4.979, 0.86, 15.486], [7.271, 5.068, 10.128], [1.586, 2.216, 6.776], [3.287, 3.453, 12.79], [8.698, 10.092, 10.332], [2.336, 8.826, 7.513], [7.252, 10.128, 9.548], [1.637, 3.42, 10.15], [7.77, 0.373, 6.615], [4.191, 5.452, 6.143], [10.061, 1.199, 17.306], [1.474, 7.513, 7.989], [8.005, 4.17, 12.518], [8.383, 5.905, 6.436], [7.542, 0.557, 8.211], [5.347, 9.317, 7.963], [9.937, 8.491, 6.226], [5.214, 8.133, 9.077], [2.143, 9.734, 6.152], [9.266, 2.939, 14.624], [3.587, 1.633, 15.373], [4.124, 8.194, 10.247], [1.335, 10.147, 12.641], [5.153, 6.782, 8.162], [8.458, 3.424, 8.302], [5.478, 4.281, 11.787], [2.932, 2.97, 9.216], [5.312, 1.705, 12.484], [5.375, 6.476, 6.565], [6.531, 9.671, 12.665], [8.534, 5.994, 8.062], [4.94, 0.39, 17.075], [9.028, 3.075, 6.804], [10.322, 7.272, 12.324], [9.843, 4.609, 10.092], [8.937, 9.77, 6.316], [1.744, 7.352, 9.585], [9.098, 7.178, 5.69], [3.725, 9.862, 5.71], [1.899, 6.135, 7.209], [10.164, 10.201, 12.358], [8.52, 4.809, 9.172], [6.467, 0.665, 12.036], [2.922, 4.879, 6.97], [5.168, 9.394, 6.334], [10.449, 7.977, 7.681], [9.292, 4.092, 13.489], [0.84, 8.941, 5.447], [6.726, 8.541, 9.678], [10.053, 1.939, 10.733], [4.666, 9.849, 14.851], [9.275, 0.699, 11.408], [6.382, 10.398, 5.901], [2.355, 1.893, 8.163], [2.568, 7.989, 10.849], [4.057, 2.566, 10.298], [6.891, 5.018, 11.708], [8.192, 1.866, 6.107], [4.473, 2.99, 11.857], [2.261, 3.598, 6.179], [1.987, 9.448, 11.282], [8.988, 4.465, 5.952], [0.194, 3.442, 10.853], [8.507, 8.475, 15.782], [3.801, 2.395, 24.127], [0.116, 3.841, 12.47], [2.512, 4.148, 24.497], [5.217, 7.66, 19.064], [1.135, 4.147, 23.028], [0.013, 9.397, 22.731], [7.793, 5.89, 22.537], [7.787, 9.392, 22.536], [9.049, 7.842, 20.128], [3.798, 9.395, 24.128], [1.369, 4.258, 20.852], [5.266, 5.896, 22.73], [4.952, 7.645, 24.549], [7.085, 4.1, 20.637], [2.539, 9.395, 22.545], [5.494, 4.24, 18.186], [1.215, 9.641, 18.861], [0.45, 4.103, 18.943], [6.704, 6.077, 18.695], [7.757, 7.644, 24.489], [6.594, 0.646, 20.906], [6.404, 1.537, 15.204], [1.134, 7.648, 23.029], [6.503, 9.322, 18.947], [2.506, 0.645, 24.499], [2.638, 9.441, 20.419], [1.369, 7.635, 20.754], [3.803, 5.895, 24.125], [9.096, 0.324, 20.137], [6.386, 4.147, 23.023], [3.886, 7.661, 20.596], [10.198, 7.648, 24.553], [4.954, 4.146, 24.55], [2.509, 7.648, 24.501], [1.734, 5.716, 18.597], [1.719, 2.44, 18.879], [9.046, 9.395, 24.12], [2.543, 5.899, 22.544], [0.016, 2.398, 22.732], [5.262, 9.397, 22.733], [4.338, 4.488, 16.645], [9.048, 2.396, 24.121], [5.324, 0.611, 19.021], [0.254, 0.948, 19.152], [4.949, 0.646, 24.552], [3.035, 2.506, 20.474], [7.756, 0.648, 24.485], [10.196, 0.646, 24.549], [3.101, 6.041, 16.776], [3.9, 9.394, 18.785], [7.759, 4.149, 24.498], [9.742, 8.383, 14.688], [6.379, 0.647, 23.02], [7.79, 2.404, 22.537], [7.794, 9.357, 20.457], [0.018, 5.898, 22.736], [10.2, 4.145, 24.551], [1.397, 0.67, 20.93], [1.133, 0.647, 23.027], [9.048, 5.894, 24.123], [9.701, 2.745, 19.768], [6.594, 7.572, 20.892], [6.382, 7.647, 23.019], [3.913, 0.647, 20.552], [2.876, 5.821, 20.463], [3.943, 4.21, 20.913], [1.706, 9.201, 13.923], [2.541, 2.393, 22.546], [7.88, 5.999, 20.311], [5.263, 2.397, 22.732], [7.885, 2.22, 20.343], [2.791, 7.132, 12.196], [8.242, 1.63, 16.335], [10.222, 4.059, 17.06], [9.479, 5.531, 19.152], [6.837, 6.535, 12.284], [8.596, 8.031, 12.806], [7.99, 1.273, 12.221], [1.724, 1.144, 12.884], [8.683, 5.274, 16.508], [4.603, 2.589, 18.992], [1.672, 7.769, 16.933], [0.236, 7.602, 18.702], [7.082, 1.757, 18.577], [7.155, 3.948, 16.981], [1.771, 5.324, 15.398], [1.868, 2.852, 14.465], [3.239, 9.25, 16.499], [9.455, 5.499, 14.312], [1.246, 7.057, 14.121], [8.178, 9.97, 16.239], [5.03, 7.92, 13.418], [4.537, 7.597, 17.129], [7.334, 7.746, 14.887], [4.215, 5.781, 18.849]]}, "structure_after_r2SCAN": {"cell_angstrom": [10.5, 10.5, 30.0], "elements": "O O O O O O O O Si O Si O O O Si O Si O O Si O Si O O Si Si Si O O O Si O O O Si O Si O O O Si O O O O O O O O Si Si Si Si O Si O O O O Si O O Si O Si O Si O O O Si Si Hf O O Hf Hf O O O O Hf O O O O O Hf O Hf O O O O Hf O O Hf O Hf O Hf O O O O O O Hf O O O O Hf Hf Hf O Hf O O Hf O O O Hf O Hf O O O Hf Hf O O Hf O Hf O O O Hf O Hf O Ce O O O Ce O O Ce O O Ce O O O Ac Ce O Ce O Ac O O O", "tags": "00101010110110110010100000011110010101010110100010100010111100111010101121212222121221211112112121121212221122221211212211212212212211211112121111111111111111111111111", "positions_angstrom": [[5.346, 7.885, 5.766], [6.791, 5.822, 6.167], [6.143, 0.438, 10.344], [0.037, 2.566, 6.982], [9.009, 7.805, 16.712], [3.437, 4.273, 8.401], [3.046, 7.27, 14.741], [1.665, 0.792, 6.014], [4.855, 0.764, 15.185], [7.205, 5.01, 10.044], [1.586, 2.216, 6.776], [3.315, 3.432, 12.848], [8.652, 10.095, 10.308], [2.336, 8.826, 7.513], [7.211, 10.109, 9.491], [1.619, 3.428, 10.114], [7.77, 0.373, 6.615], [4.191, 5.452, 6.143], [9.757, 1.174, 16.906], [1.474, 7.513, 7.989], [8.04, 4.064, 12.349], [8.383, 5.905, 6.436], [7.542, 0.557, 8.211], [5.347, 9.317, 7.963], [9.937, 8.491, 6.226], [5.214, 8.133, 9.077], [2.143, 9.734, 6.152], [9.278, 2.768, 14.34], [3.28, 1.191, 15.377], [4.127, 8.217, 10.245], [1.282, 10.201, 12.579], [5.153, 6.782, 8.162], [8.458, 3.424, 8.302], [5.5, 4.155, 11.795], [2.932, 2.97, 9.216], [5.165, 1.525, 12.39], [5.375, 6.476, 6.565], [6.536, 9.513, 12.512], [8.534, 5.994, 8.062], [5.205, 0.349, 16.702], [9.028, 3.075, 6.804], [10.216, 7.213, 11.903], [9.845, 4.666, 10.077], [8.937, 9.77, 6.316], [1.739, 7.358, 9.568], [9.098, 7.178, 5.69], [3.725, 9.862, 5.71], [1.899, 6.135, 7.209], [10.125, 10.24, 12.245], [8.52, 4.809, 9.172], [6.369, 0.548, 11.964], [2.922, 4.879, 6.97], [5.168, 9.394, 6.334], [10.449, 7.977, 7.681], [9.281, 4.053, 13.377], [0.84, 8.941, 5.447], [6.765, 8.497, 9.645], [9.951, 2.025, 10.724], [4.572, 9.789, 14.483], [9.206, 0.761, 11.372], [6.382, 10.398, 5.901], [2.355, 1.893, 8.163], [2.556, 8.008, 10.816], [4.024, 2.544, 10.302], [6.884, 4.923, 11.629], [8.192, 1.866, 6.107], [4.433, 2.91, 11.866], [2.261, 3.598, 6.179], [1.96, 9.455, 11.261], [8.988, 4.465, 5.952], [0.194, 3.49, 10.827], [8.289, 8.507, 15.386], [3.564, 2.492, 23.696], [0.173, 3.934, 12.424], [2.275, 4.246, 24.066], [5.005, 7.788, 18.587], [0.898, 4.244, 22.596], [-0.224, 9.495, 22.299], [7.556, 5.988, 22.105], [7.551, 9.49, 22.104], [8.824, 7.934, 19.783], [3.561, 9.492, 23.696], [1.155, 4.329, 20.421], [5.029, 5.994, 22.298], [4.715, 7.743, 24.117], [6.837, 4.22, 20.234], [2.302, 9.493, 22.113], [5.259, 4.225, 17.763], [1.002, 9.751, 18.456], [0.179, 4.208, 18.488], [6.563, 6.169, 18.198], [7.52, 7.741, 24.057], [6.364, 0.75, 20.465], [6.083, 1.698, 14.754], [0.898, 7.746, 22.598], [6.321, 9.4, 18.546], [2.27, 0.743, 24.067], [2.442, 9.562, 19.977], [1.141, 7.746, 20.356], [3.566, 5.992, 23.694], [8.839, 0.438, 19.69], [6.15, 4.244, 22.591], [3.639, 7.765, 20.096], [9.961, 7.745, 24.121], [4.717, 4.243, 24.118], [2.272, 7.746, 24.069], [1.535, 5.786, 18.224], [1.441, 2.542, 18.388], [8.809, 9.492, 23.688], [2.306, 5.996, 22.112], [-0.221, 2.495, 22.3], [5.025, 9.495, 22.301], [4.042, 4.486, 16.261], [8.811, 2.494, 23.689], [5.122, 0.717, 18.638], [0.008, 1.044, 18.721], [4.712, 0.744, 24.12], [2.746, 2.576, 20.027], [7.519, 0.746, 24.053], [9.959, 0.744, 24.117], [2.878, 6.106, 16.496], [3.693, 9.556, 18.328], [7.522, 4.246, 24.066], [9.366, 8.306, 14.148], [6.142, 0.745, 22.588], [7.553, 2.502, 22.105], [7.583, 9.448, 20.05], [-0.218, 5.996, 22.304], [9.964, 4.242, 24.119], [1.164, 0.807, 20.492], [0.896, 0.744, 22.596], [8.811, 5.992, 23.691], [9.479, 2.853, 19.369], [6.337, 7.655, 20.457], [6.145, 7.744, 22.587], [3.681, 0.741, 20.173], [2.69, 5.871, 20.053], [3.727, 4.248, 20.467], [1.507, 9.259, 13.899], [2.304, 2.491, 22.114], [7.636, 6.114, 19.901], [5.026, 2.495, 22.3], [7.668, 2.346, 19.948], [2.686, 7.087, 12.116], [7.948, 1.694, 15.914], [9.791, 4.189, 16.713], [9.268, 5.672, 18.796], [6.874, 6.455, 12.168], [8.529, 8.142, 12.122], [7.868, 1.209, 12.168], [1.671, 1.203, 12.767], [8.245, 5.57, 16.27], [4.254, 2.611, 18.497], [1.446, 7.829, 16.602], [0.048, 7.709, 18.378], [6.788, 2.065, 18.201], [6.831, 4.063, 16.447], [1.52, 5.336, 15.156], [1.776, 2.853, 14.465], [2.892, 9.35, 16.004], [9.33, 5.453, 14.19], [1.012, 6.967, 13.819], [7.898, 10.041, 15.556], [5.057, 7.646, 13.481], [4.31, 7.667, 16.7], [7.09, 7.431, 15.059], [4.067, 5.833, 18.445]]}, "run_times": ["melt and quench of 2 cells with the learned potential PET-MAD, 64 runs (167 atoms): 2,176 to 5,663 s each on 4 vCPUs (AMD EPYC, Intel Xeon).", "r²SCAN relaxation, 126 runs (167 atoms): 623 to 8,731 s each on 16 vCPUs (AMD EPYC, Intel Xeon).", "HSE06 single point, 4 runs (167 atoms): 1,169 to 1,828 s each on 16 vCPUs (AMD EPYC, Intel Xeon).", "r²SCAN relaxation, with no result as it passed its time limit: 21,604 s on 16 vCPUs (Intel Xeon)."]}